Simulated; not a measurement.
{"material": "amorphous SnO₂ on 4H-SiC", "family": "amorphous insulators on GaN and silicon carbide", "design": {"channel": "4H-SiC", "host": "Sn", "guest": null, "share": 0.4, "nitrogen": 0}, "what": "one periodic stack of amorphous SnO₂ and 4H-SiC(0001), with two interfaces", "formula": "Sn34C120H24O80Si120", "method": "Quenched from the melt with the learned potential PET-MAD, and partly relaxed in r²SCAN with the channel's inner planes held. The barriers use this stack's line-up, HSE06 edges for the channel, and dielectric-dependent PBE0 edges for the vibrating glass. The channel is two mirrored halves, whose backs are capped with hydrogen and face each other across a gap.", "check_against_measurements": {"summary": "Barriers for holes were compared with 18 photoemission values from three groups, mostly of simple oxides on GaN. A change of insulator within one group's values was 0.63 eV off, against 1.03 eV for predicting no change, but among the metal oxides alone it was hardly better than predicting no change. Barriers for electrons failed the same check (1.6 eV off, no better than no change), and oxynitrides, the interface's own dipole and the other properties are unchecked.", "properties": {"barrier for holes": {"bar": "missed, with an error in a change of 0.63 eV, where 0.5 was allowed and predicting no change gives 1.03", "least_change_taken_as_resolved": "0.65 eV"}}, "failed": {"barrier for electrons": "an error in a change of 1.63 eV, against a bar of 0.50 and 1.60 for predicting no change"}}, "known_limit": "Against 12 measured cases on GaN and SiC, ten of this method's conduction edges were within about 0.8 eV, as often high as low. MgO's was about 3 eV too low, and that of an oxide of Al and Ti 1.5 eV too high. So a change in the barrier for electrons between insulators was no better than predicting none.", "caveats": ["By our own rule, a cell is partly crystallised if its cations' strongest Bragg peak is over half a perfect crystal's. Glassy ones have 0.15 to 0.4 of it, and some lie between.", "The hybrid's gaps of these glasses can miss those of real films by about 2 eV either way. Silica's is 9.9 eV against a measured 8.9 (Afanas'ev and Stesmans, 2000), and MgO's barriers on GaN are 2.3 eV for holes and 0.1 for electrons, against a measured 1.2 and 2.8 (Supardan and colleagues, 2019)."], "quench_ps": 14.1, "partly_crystallised": false, "strongest_bragg_peak_of_the_cations": 0.35, "barriers_ev": {"electrons": -2.41, "holes": 2.161}, "r2scan_gap_at_one_k_point_ev": 0.852, "largest_force_left_ev_angstrom": 0.069, "structure_from_learned_potential": {"lattice_angstrom": [[9.228, 5.328, 0.0], [-9.228, 5.328, 0.0], [0.0, 0.0, 44.74]], "sites_fractional": [["Si", 0.9996, 0.5004, 0.6128], ["Si", 0.1674, 0.8406, 0.6137], ["Si", 0.9969, 0.0012, 0.6131], ["Si", 0.1668, 0.3341, 0.6133], ["Si", 0.3307, 0.6664, 0.6146], ["Si", 0.334, 0.1701, 0.6116], ["Si", 0.5023, 0.5014, 0.6133], ["Si", 0.6658, 0.834, 0.6123], ["Si", 0.498, 0.0017, 0.6134], ["Si", 0.6675, 0.3337, 0.6115], ["Si", 0.8368, 0.6732, 0.6147], ["Si", 0.8349, 0.1685, 0.6111], ["C", 0.1656, 0.6698, 0.6], ["C", 0.3333, 0.002, 0.5982], ["C", 0.1646, 0.1674, 0.5988], ["C", 0.3344, 0.5016, 0.5994], ["C", 0.4973, 0.8333, 0.5995], ["C", 0.5022, 0.336, 0.598], ["C", 0.6683, 0.6681, 0.599], ["C", 0.8325, 0.0012, 0.598], ["C", 0.6667, 0.167, 0.5983], ["C", 0.8345, 0.5035, 0.5994], ["C", 0.0008, 0.837, 0.5988], ["C", 0.0011, 0.3357, 0.598], ["Si", 0.1665, 0.6674, 0.5571], ["Si", 0.3331, 0.9999, 0.5564], ["Si", 0.1659, 0.1666, 0.5566], ["Si", 0.3337, 0.5005, 0.557], ["Si", 0.4989, 0.8329, 0.557], ["Si", 0.5004, 0.334, 0.5562], ["Si", 0.667, 0.6667, 0.5568], ["Si", 0.8333, 0.0001, 0.5561], ["Si", 0.6663, 0.1664, 0.5562], ["Si", 0.8337, 0.5011, 0.5567], ["Si", 0.0001, 0.8339, 0.5567], ["Si", 0.0004, 0.3339, 0.5562], ["C", 0.1667, 0.5, 0.5423], ["C", 0.3333, 0.8333, 0.5423], ["C", 0.1667, 1.0, 0.5423], ["C", 0.3333, 0.3333, 0.5423], ["C", 0.5, 0.6667, 0.5423], ["C", 0.5, 0.1667, 0.5423], ["C", 0.6667, 0.5, 0.5423], ["C", 0.8333, 0.8333, 0.5423], ["C", 0.6667, 1.0, 0.5423], ["C", 0.8333, 0.3333, 0.5423], ["C", 0.0, 0.6667, 0.5423], ["C", 0.0, 0.1667, 0.5423], ["Si", 0.1667, 0.5, 0.5], ["Si", 0.3333, 0.8333, 0.5], ["Si", 0.1667, 1.0, 0.5], ["Si", 0.3333, 0.3333, 0.5], ["Si", 0.5, 0.6667, 0.5], ["Si", 0.5, 0.1667, 0.5], ["Si", 0.6667, 0.5, 0.5], ["Si", 0.8333, 0.8333, 0.5], ["Si", 0.6667, 1.0, 0.5], ["Si", 0.8333, 0.3333, 0.5], ["Si", 0.0, 0.6667, 0.5], ["Si", 0.0, 0.1667, 0.5], ["C", 0.1667, 0.6667, 0.4859], ["C", 0.3333, 0.0, 0.4859], ["C", 0.1667, 0.1667, 0.4859], ["C", 0.3333, 0.5, 0.4859], ["C", 0.5, 0.8333, 0.4859], ["C", 0.5, 0.3333, 0.4859], ["C", 0.6667, 0.6667, 0.4859], ["C", 0.8333, 0.0, 0.4859], ["C", 0.6667, 0.1667, 0.4859], ["C", 0.8333, 0.5, 0.4859], ["C", 0.0, 0.8333, 0.4859], ["C", 0.0, 0.3333, 0.4859], ["Si", 0.1667, 0.6667, 0.4437], ["Si", 0.3333, 0.0, 0.4437], ["Si", 0.1667, 0.1667, 0.4437], ["Si", 0.3333, 0.5, 0.4437], ["Si", 0.5, 0.8333, 0.4437], ["Si", 0.5, 0.3333, 0.4437], ["Si", 0.6667, 0.6667, 0.4437], ["Si", 0.8333, 0.0, 0.4437], ["Si", 0.6667, 0.1667, 0.4437], ["Si", 0.8333, 0.5, 0.4437], ["Si", 0.0, 0.8333, 0.4437], ["Si", 0.0, 0.3333, 0.4437], ["C", 1.0, 0.5, 0.4297], ["C", 0.1667, 0.8333, 0.4297], ["C", 0.0, 0.0, 0.4297], ["C", 0.1667, 0.3333, 0.4297], ["C", 0.3333, 0.6667, 0.4297], ["C", 0.3333, 0.1667, 0.4297], ["C", 0.5, 0.5, 0.4297], ["C", 0.6667, 0.8333, 0.4297], ["C", 0.5, 1.0, 0.4297], ["C", 0.6667, 0.3333, 0.4297], ["C", 0.8333, 0.6667, 0.4297], ["C", 0.8333, 0.1667, 0.4297], ["Si", 1.0, 0.5, 0.3874], ["Si", 0.1667, 0.8333, 0.3874], ["Si", 0.0, 0.0, 0.3874], ["Si", 0.1667, 0.3333, 0.3874], ["Si", 0.3333, 0.6667, 0.3874], ["Si", 0.3333, 0.1667, 0.3874], ["Si", 0.5, 0.5, 0.3874], ["Si", 0.6667, 0.8333, 0.3874], ["Si", 0.5, 1.0, 0.3874], ["Si", 0.6667, 0.3333, 0.3874], ["Si", 0.8333, 0.6667, 0.3874], ["Si", 0.8333, 0.1667, 0.3874], ["C", 0.1667, 0.6667, 0.3733], ["C", 0.3333, 0.0, 0.3733], ["C", 0.1667, 0.1667, 0.3733], ["C", 0.3333, 0.5, 0.3733], ["C", 0.5, 0.8333, 0.3733], ["C", 0.5, 0.3333, 0.3733], ["C", 0.6667, 0.6667, 0.3733], ["C", 0.8333, 0.0, 0.3733], ["C", 0.6667, 0.1667, 0.3733], ["C", 0.8333, 0.5, 0.3733], ["C", 0.0, 0.8333, 0.3733], ["C", 0.0, 0.3333, 0.3733], ["H", 0.1667, 0.6667, 0.3494], ["H", 0.3333, 0.0, 0.3494], ["H", 0.1667, 0.1667, 0.3494], ["H", 0.3333, 0.5, 0.3494], ["H", 0.5, 0.8333, 0.3494], ["H", 0.5, 0.3333, 0.3494], ["H", 0.6667, 0.6667, 0.3494], ["H", 0.8333, 0.0, 0.3494], ["H", 0.6667, 0.1667, 0.3494], ["H", 0.8333, 0.5, 0.3494], ["H", 0.0, 0.8333, 0.3494], ["H", 0.0, 0.3333, 0.3494], ["Si", 0.9999, 0.5005, 0.9985], ["Si", 0.1661, 0.8318, 0.9993], ["Si", 0.0023, 0.0016, 0.0006], ["Si", 0.167, 0.3344, 0.9994], ["Si", 0.3349, 0.6684, 0.9995], ["Si", 0.3325, 0.1674, 0.0005], ["Si", 0.5005, 0.5015, 0.001], ["Si", 0.6678, 0.8341, 0.9987], ["Si", 0.5013, 0.004, 0.9994], ["Si", 0.6696, 0.3348, 0.0018], ["Si", 0.8353, 0.6648, 0.999], ["Si", 0.8304, 0.1648, 0.9987], ["C", 0.1671, 0.6661, 0.0136], ["C", 0.3321, 0.0003, 0.0137], ["C", 0.1671, 0.1687, 0.0144], ["C", 0.3334, 0.5006, 0.0141], ["C", 0.5013, 0.8354, 0.0135], ["C", 0.5007, 0.3338, 0.0143], ["C", 0.6687, 0.6668, 0.0135], ["C", 0.8344, 0.0002, 0.0136], ["C", 0.6676, 0.1682, 0.0148], ["C", 0.8351, 0.5011, 0.0145], ["C", 0.9992, 0.8327, 0.0138], ["C", 0.9999, 0.3332, 0.0129], ["Si", 0.1668, 0.6665, 0.0557], ["Si", 0.333, 0.9997, 0.0559], ["Si", 0.1665, 0.167, 0.0564], ["Si", 0.333, 0.5001, 0.0561], ["Si", 0.5003, 0.8339, 0.0556], ["Si", 0.5, 0.3333, 0.0564], ["Si", 0.6674, 0.667, 0.0558], ["Si", 0.8333, 0.0, 0.0558], ["Si", 0.667, 0.1667, 0.0563], ["Si", 0.8341, 0.5004, 0.0563], ["Si", 0.9996, 0.8329, 0.056], ["Si", 0.9999, 0.3333, 0.0554], ["C", 0.1667, 0.5, 0.0702], ["C", 0.3333, 0.8333, 0.0702], ["C", 0.1667, 1.0, 0.0702], ["C", 0.3333, 0.3333, 0.0702], ["C", 0.5, 0.6667, 0.0702], ["C", 0.5, 0.1667, 0.0702], ["C", 0.6667, 0.5, 0.0702], ["C", 0.8333, 0.8333, 0.0702], ["C", 0.6667, 1.0, 0.0702], ["C", 0.8333, 0.3333, 0.0702], ["C", 0.0, 0.6667, 0.0702], ["C", 0.0, 0.1667, 0.0702], ["Si", 0.1667, 0.5, 0.1126], ["Si", 0.3333, 0.8333, 0.1126], ["Si", 0.1667, 1.0, 0.1126], ["Si", 0.3333, 0.3333, 0.1126], ["Si", 0.5, 0.6667, 0.1126], ["Si", 0.5, 0.1667, 0.1126], ["Si", 0.6667, 0.5, 0.1126], ["Si", 0.8333, 0.8333, 0.1126], ["Si", 0.6667, 1.0, 0.1126], ["Si", 0.8333, 0.3333, 0.1126], ["Si", 0.0, 0.6667, 0.1126], ["Si", 0.0, 0.1667, 0.1126], ["C", 0.1667, 0.6667, 0.1267], ["C", 0.3333, 0.0, 0.1267], ["C", 0.1667, 0.1667, 0.1267], ["C", 0.3333, 0.5, 0.1267], ["C", 0.5, 0.8333, 0.1267], ["C", 0.5, 0.3333, 0.1267], ["C", 0.6667, 0.6667, 0.1267], ["C", 0.8333, 0.0, 0.1267], ["C", 0.6667, 0.1667, 0.1267], ["C", 0.8333, 0.5, 0.1267], ["C", 0.0, 0.8333, 0.1267], ["C", 0.0, 0.3333, 0.1267], ["Si", 0.1667, 0.6667, 0.1688], ["Si", 0.3333, 0.0, 0.1688], ["Si", 0.1667, 0.1667, 0.1688], ["Si", 0.3333, 0.5, 0.1688], ["Si", 0.5, 0.8333, 0.1688], ["Si", 0.5, 0.3333, 0.1688], ["Si", 0.6667, 0.6667, 0.1688], ["Si", 0.8333, 0.0, 0.1688], ["Si", 0.6667, 0.1667, 0.1688], ["Si", 0.8333, 0.5, 0.1688], ["Si", 0.0, 0.8333, 0.1688], ["Si", 0.0, 0.3333, 0.1688], ["C", 1.0, 0.5, 0.1828], ["C", 0.1667, 0.8333, 0.1828], ["C", 0.0, 0.0, 0.1828], ["C", 0.1667, 0.3333, 0.1828], ["C", 0.3333, 0.6667, 0.1828], ["C", 0.3333, 0.1667, 0.1828], ["C", 0.5, 0.5, 0.1828], ["C", 0.6667, 0.8333, 0.1828], ["C", 0.5, 1.0, 0.1828], ["C", 0.6667, 0.3333, 0.1828], ["C", 0.8333, 0.6667, 0.1828], ["C", 0.8333, 0.1667, 0.1828], ["Si", 1.0, 0.5, 0.2251], ["Si", 0.1667, 0.8333, 0.2251], ["Si", 0.0, 0.0, 0.2251], ["Si", 0.1667, 0.3333, 0.2251], ["Si", 0.3333, 0.6667, 0.2251], ["Si", 0.3333, 0.1667, 0.2251], ["Si", 0.5, 0.5, 0.2251], ["Si", 0.6667, 0.8333, 0.2251], ["Si", 0.5, 1.0, 0.2251], ["Si", 0.6667, 0.3333, 0.2251], ["Si", 0.8333, 0.6667, 0.2251], ["Si", 0.8333, 0.1667, 0.2251], ["C", 0.1667, 0.6667, 0.2392], ["C", 0.3333, 0.0, 0.2392], ["C", 0.1667, 0.1667, 0.2392], ["C", 0.3333, 0.5, 0.2392], ["C", 0.5, 0.8333, 0.2392], ["C", 0.5, 0.3333, 0.2392], ["C", 0.6667, 0.6667, 0.2392], ["C", 0.8333, 0.0, 0.2392], ["C", 0.6667, 0.1667, 0.2392], ["C", 0.8333, 0.5, 0.2392], ["C", 0.0, 0.8333, 0.2392], ["C", 0.0, 0.3333, 0.2392], ["H", 0.1667, 0.6667, 0.2631], ["H", 0.3333, 0.0, 0.2631], ["H", 0.1667, 0.1667, 0.2631], ["H", 0.3333, 0.5, 0.2631], ["H", 0.5, 0.8333, 0.2631], ["H", 0.5, 0.3333, 0.2631], ["H", 0.6667, 0.6667, 0.2631], ["H", 0.8333, 0.0, 0.2631], ["H", 0.6667, 0.1667, 0.2631], ["H", 0.8333, 0.5, 0.2631], ["H", 0.0, 0.8333, 0.2631], ["H", 0.0, 0.3333, 0.2631], ["O", 0.934, 0.5257, 0.7576], ["O", 0.7929, 0.2955, 0.7985], ["Sn", 0.4382, 0.9306, 0.8447], ["O", 0.553, 0.6721, 0.8119], ["Sn", 0.0117, 0.819, 0.9358], ["O", 0.9866, 0.7246, 0.7104], ["O", 0.2373, 0.4668, 0.843], ["Sn", 0.8146, 0.5904, 0.7331], ["O", 0.8179, 0.7579, 0.7569], ["O", 0.3985, 0.1646, 0.7647], ["Sn", 0.5689, 0.6623, 0.8604], ["O", 0.7755, 0.4034, 0.8566], ["O", 0.0757, 0.1767, 0.8948], ["O", 0.3169, 0.3483, 0.7914], ["Sn", 0.2002, 0.9813, 0.8701], ["O", 0.6688, 0.4912, 0.7709], ["O", 0.9896, 0.1923, 0.7572], ["O", 0.5884, 0.8567, 0.7045], ["O", 0.2863, 0.9801, 0.8272], ["Sn", 0.5943, 0.0264, 0.731], ["Sn", 0.7804, 0.9853, 0.6774], ["O", 0.1143, 0.4758, 0.7835], ["O", 0.2778, 0.844, 0.8769], ["O", 0.1736, 0.9947, 0.915], ["Sn", 0.9116, 0.9879, 0.8457], ["O", 0.3264, 0.7269, 0.8083], ["Sn", 0.909, 0.6295, 0.8567], ["O", 0.2076, 0.5003, 0.9029], ["O", 0.7086, 0.9496, 0.7578], ["Sn", 0.2554, 0.9769, 0.7425], ["O", 0.1588, 0.8252, 0.9634], ["O", 0.3147, 0.6567, 0.651], ["O", 0.74, 0.1295, 0.6982], ["O", 0.7305, 0.8631, 0.8692], ["Sn", 0.9313, 0.3373, 0.7563], ["O", 0.485, 0.9798, 0.7694], ["Sn", 0.5064, 0.3385, 0.9382], ["O", 0.5151, 0.1899, 0.9135], ["O", 0.4932, 0.008, 0.6496], ["Sn", 0.2274, 0.6248, 0.8694], ["O", 0.3425, 0.1819, 0.6474], ["O", 0.9756, 0.6514, 0.9037], ["O", 0.6657, 0.8243, 0.9631], ["Sn", 0.9157, 0.9812, 0.7569], ["O", 0.3395, 0.3477, 0.9173], ["Sn", 0.5425, 0.8447, 0.7874], ["O", 0.1717, 0.8661, 0.6507], ["Sn", 0.85, 0.4777, 0.9307], ["O", 0.9946, 0.8538, 0.8591], ["Sn", 0.2392, 0.3103, 0.8684], ["O", 0.5073, 0.2656, 0.8193], ["Sn", 0.6077, 0.2816, 0.78], ["O", 0.5785, 0.1295, 0.8619], ["O", 0.0724, 0.6016, 0.8426], ["O", 0.4771, 0.2257, 0.7003], ["Sn", 0.4975, 0.6572, 0.7186], ["O", 0.1377, 0.1268, 0.8374], ["O", 0.4392, 0.7495, 0.862], ["Sn", 0.2844, 0.1555, 0.8027], ["O", 0.4949, 0.4962, 0.9638], ["O", 0.8136, 0.1525, 0.9632], ["Sn", 0.7497, 0.6746, 0.7986], ["O", 0.6671, 0.8346, 0.6484], ["O", 0.1201, 0.02, 0.7697], ["O", 0.4627, 0.4453, 0.8625], ["O", 0.6206, 0.9721, 0.9084], ["O", 0.8963, 0.9443, 0.707], ["Sn", 0.6565, 0.1339, 0.9333], ["Sn", 0.096, 0.6538, 0.7915], ["O", 0.8389, 0.1698, 0.6481], ["O", 0.8518, 0.6873, 0.6508], ["O", 0.8472, 0.9012, 0.8048], ["O", 0.9769, 0.9941, 0.65], ["O", 0.7243, 0.6212, 0.8438], ["O", 0.3318, 0.1856, 0.9638], ["O", 0.5314, 0.653, 0.9082], ["Sn", 0.6975, 0.8501, 0.9192], ["O", 0.819, 0.3008, 0.9121], ["Sn", 0.7646, 0.2125, 0.839], ["O", 0.1849, 0.0066, 0.7018], ["Sn", 0.571, 0.4089, 0.6798], ["O", 0.6712, 0.3436, 0.9644], ["O", 0.6231, 0.5727, 0.711], ["Sn", 0.3518, 0.5332, 0.9348], ["O", 0.3358, 0.6627, 0.9632], ["O", 0.3438, 0.1892, 0.8723], ["O", 0.6736, 0.3317, 0.6486], ["O", 0.9974, 0.4849, 0.6502], ["Sn", 0.1541, 0.1632, 0.9344], ["Sn", 0.0001, 0.8547, 0.6789], ["O", 0.3947, 0.9552, 0.713], ["O", 0.9329, 0.6704, 0.8097], ["Sn", 0.1747, 0.4863, 0.6759], ["Sn", 0.3604, 0.0459, 0.6755], ["O", 0.1603, 0.3315, 0.6494], ["O", 0.4425, 0.6596, 0.7611], ["O", 0.8819, 0.8641, 0.9143], ["O", 0.7601, 0.4428, 0.6996], ["O", 0.0024, 0.3897, 0.7049], ["O", 0.846, 0.6569, 0.9619], ["O", 0.3093, 0.5038, 0.7072], ["O", 0.6207, 0.9837, 0.8225], ["O", 0.1886, 0.7894, 0.7598], ["Sn", 0.3131, 0.5225, 0.7985], ["Sn", 0.5627, 0.3155, 0.8698], ["O", 0.5092, 0.5013, 0.6498], ["O", 0.9918, 0.501, 0.9625], ["O", 0.7075, 0.2422, 0.7451], ["O", 0.1768, 0.3352, 0.9622], ["O", 0.0208, 0.0055, 0.9638], ["Sn", 0.8296, 0.327, 0.6773], ["O", 0.6677, 0.4706, 0.9092], ["O", 0.503, 0.0215, 0.9639], ["O", 0.9208, 0.1781, 0.8473]]}, "structure_after_r2scan": {"lattice_angstrom": [[9.228, 5.328, 0.0], [-9.228, 5.328, 0.0], [0.0, 0.0, 44.74]], "sites_fractional": [["Si", 0.9985, 0.4984, 0.6126], ["Si", 0.1668, 0.8386, 0.6132], ["Si", 0.9961, 0.9995, 0.6129], ["Si", 0.166, 0.3323, 0.6129], ["Si", 0.3301, 0.665, 0.6143], ["Si", 0.3334, 0.1685, 0.6115], ["Si", 0.5015, 0.4999, 0.6132], ["Si", 0.6645, 0.8322, 0.6121], ["Si", 0.4977, 0.0003, 0.6132], ["Si", 0.6667, 0.332, 0.611], ["Si", 0.8354, 0.6709, 0.6143], ["Si", 0.834, 0.1667, 0.6106], ["C", 0.1647, 0.6681, 0.6], ["C", 0.3329, 0.0007, 0.5982], ["C", 0.1641, 0.1657, 0.5989], ["C", 0.3338, 0.5002, 0.5994], ["C", 0.4967, 0.8322, 0.5995], ["C", 0.5012, 0.3345, 0.5981], ["C", 0.6672, 0.6667, 0.599], ["C", 0.8318, 0.9996, 0.5981], ["C", 0.6662, 0.1655, 0.5982], ["C", 0.8335, 0.5017, 0.5993], ["C", 0.0, 0.8354, 0.5989], ["C", 0.0004, 0.3342, 0.598], ["Si", 0.1663, 0.667, 0.5569], ["Si", 0.3331, 0.9997, 0.5563], ["Si", 0.1658, 0.1662, 0.5565], ["Si", 0.3337, 0.5003, 0.5569], ["Si", 0.4988, 0.8326, 0.5569], ["Si", 0.5004, 0.3338, 0.5561], ["Si", 0.6668, 0.6664, 0.5567], ["Si", 0.8332, 0.9998, 0.556], ["Si", 0.6662, 0.166, 0.5561], ["Si", 0.8336, 0.5008, 0.5566], ["Si", 0.0, 0.8338, 0.5566], ["Si", 0.0003, 0.3337, 0.5561], ["C", 0.1667, 0.5, 0.5423], ["C", 0.3333, 0.8333, 0.5423], ["C", 0.1667, 1.0, 0.5423], ["C", 0.3333, 0.3333, 0.5423], ["C", 0.5, 0.6667, 0.5423], ["C", 0.5, 0.1667, 0.5423], ["C", 0.6667, 0.5, 0.5423], ["C", 0.8333, 0.8333, 0.5423], ["C", 0.6667, 1.0, 0.5423], ["C", 0.8333, 0.3333, 0.5423], ["C", 0.0, 0.6667, 0.5423], ["C", 0.0, 0.1667, 0.5423], ["Si", 0.1667, 0.5, 0.5], ["Si", 0.3333, 0.8333, 0.5], ["Si", 0.1667, 1.0, 0.5], ["Si", 0.3333, 0.3333, 0.5], ["Si", 0.5, 0.6667, 0.5], ["Si", 0.5, 0.1667, 0.5], ["Si", 0.6667, 0.5, 0.5], ["Si", 0.8333, 0.8333, 0.5], ["Si", 0.6667, 1.0, 0.5], ["Si", 0.8333, 0.3333, 0.5], ["Si", 0.0, 0.6667, 0.5], ["Si", 0.0, 0.1667, 0.5], ["C", 0.1667, 0.6667, 0.4859], ["C", 0.3333, 0.0, 0.4859], ["C", 0.1667, 0.1667, 0.4859], ["C", 0.3333, 0.5, 0.4859], ["C", 0.5, 0.8333, 0.4859], ["C", 0.5, 0.3333, 0.4859], ["C", 0.6667, 0.6667, 0.4859], ["C", 0.8333, 0.0, 0.4859], ["C", 0.6667, 0.1667, 0.4859], ["C", 0.8333, 0.5, 0.4859], ["C", 0.0, 0.8333, 0.4859], ["C", 0.0, 0.3333, 0.4859], ["Si", 0.1667, 0.6667, 0.4437], ["Si", 0.3333, 0.0, 0.4437], ["Si", 0.1667, 0.1667, 0.4437], ["Si", 0.3333, 0.5, 0.4437], ["Si", 0.5, 0.8333, 0.4437], ["Si", 0.5, 0.3333, 0.4437], ["Si", 0.6667, 0.6667, 0.4437], ["Si", 0.8333, 0.0, 0.4437], ["Si", 0.6667, 0.1667, 0.4437], ["Si", 0.8333, 0.5, 0.4437], ["Si", 0.0, 0.8333, 0.4437], ["Si", 0.0, 0.3333, 0.4437], ["C", 1.0, 0.5, 0.4297], ["C", 0.1667, 0.8333, 0.4297], ["C", 0.0, 0.0, 0.4297], ["C", 0.1667, 0.3333, 0.4297], ["C", 0.3333, 0.6667, 0.4297], ["C", 0.3333, 0.1667, 0.4297], ["C", 0.5, 0.5, 0.4297], ["C", 0.6667, 0.8333, 0.4297], ["C", 0.5, 1.0, 0.4297], ["C", 0.6667, 0.3333, 0.4297], ["C", 0.8333, 0.6667, 0.4297], ["C", 0.8333, 0.1667, 0.4297], ["Si", 1.0, 0.5, 0.3874], ["Si", 0.1667, 0.8333, 0.3874], ["Si", 0.0, 0.0, 0.3874], ["Si", 0.1667, 0.3333, 0.3874], ["Si", 0.3333, 0.6667, 0.3874], ["Si", 0.3333, 0.1667, 0.3874], ["Si", 0.5, 0.5, 0.3874], ["Si", 0.6667, 0.8333, 0.3874], ["Si", 0.5, 1.0, 0.3874], ["Si", 0.6667, 0.3333, 0.3874], ["Si", 0.8333, 0.6667, 0.3874], ["Si", 0.8333, 0.1667, 0.3874], ["C", 0.1667, 0.6667, 0.3733], ["C", 0.3333, 0.0, 0.3733], ["C", 0.1667, 0.1667, 0.3733], ["C", 0.3333, 0.5, 0.3733], ["C", 0.5, 0.8333, 0.3733], ["C", 0.5, 0.3333, 0.3733], ["C", 0.6667, 0.6667, 0.3733], ["C", 0.8333, 0.0, 0.3733], ["C", 0.6667, 0.1667, 0.3733], ["C", 0.8333, 0.5, 0.3733], ["C", 0.0, 0.8333, 0.3733], ["C", 0.0, 0.3333, 0.3733], ["H", 0.1667, 0.6667, 0.3494], ["H", 0.3333, 0.0, 0.3494], ["H", 0.1667, 0.1667, 0.3494], ["H", 0.3333, 0.5, 0.3494], ["H", 0.5, 0.8333, 0.3494], ["H", 0.5, 0.3333, 0.3494], ["H", 0.6667, 0.6667, 0.3494], ["H", 0.8333, 0.0, 0.3494], ["H", 0.6667, 0.1667, 0.3494], ["H", 0.8333, 0.5, 0.3494], ["H", 0.0, 0.8333, 0.3494], ["H", 0.0, 0.3333, 0.3494], ["Si", 0.0, 0.4991, 0.9989], ["Si", 0.166, 0.8306, 0.9994], ["Si", 0.0009, 0.9996, 0.0007], ["Si", 0.1664, 0.3331, 0.9995], ["Si", 0.3346, 0.6673, 0.9993], ["Si", 0.3316, 0.1652, 0.0008], ["Si", 0.5001, 0.5001, 0.0011], ["Si", 0.6673, 0.8326, 0.9989], ["Si", 0.501, 0.0023, 0.9994], ["Si", 0.6692, 0.3331, 0.0022], ["Si", 0.8346, 0.663, 0.9994], ["Si", 0.8306, 0.1634, 0.999], ["C", 0.1673, 0.6652, 0.0135], ["C", 0.332, 0.9988, 0.0136], ["C", 0.1663, 0.167, 0.0141], ["C", 0.3332, 0.4995, 0.0138], ["C", 0.5009, 0.8341, 0.0132], ["C", 0.5001, 0.3324, 0.0141], ["C", 0.6682, 0.6655, 0.0133], ["C", 0.834, 0.9988, 0.0136], ["C", 0.6675, 0.1667, 0.0147], ["C", 0.8348, 0.4996, 0.0144], ["C", 0.9989, 0.8315, 0.0136], ["C", 0.9997, 0.3318, 0.0129], ["Si", 0.1669, 0.6663, 0.0558], ["Si", 0.3329, 0.9994, 0.056], ["Si", 0.1662, 0.1667, 0.0564], ["Si", 0.3329, 0.5, 0.0561], ["Si", 0.5001, 0.8336, 0.0557], ["Si", 0.4999, 0.333, 0.0565], ["Si", 0.6673, 0.6667, 0.056], ["Si", 0.8332, 0.9997, 0.0559], ["Si", 0.667, 0.1665, 0.0564], ["Si", 0.834, 0.5002, 0.0564], ["Si", 0.9993, 0.8327, 0.056], ["Si", 0.9999, 0.333, 0.0556], ["C", 0.1667, 0.5, 0.0702], ["C", 0.3333, 0.8333, 0.0702], ["C", 0.1667, 1.0, 0.0702], ["C", 0.3333, 0.3333, 0.0702], ["C", 0.5, 0.6667, 0.0702], ["C", 0.5, 0.1667, 0.0702], ["C", 0.6667, 0.5, 0.0702], ["C", 0.8333, 0.8333, 0.0702], ["C", 0.6667, 1.0, 0.0702], ["C", 0.8333, 0.3333, 0.0702], ["C", 0.0, 0.6667, 0.0702], ["C", 0.0, 0.1667, 0.0702], ["Si", 0.1667, 0.5, 0.1126], ["Si", 0.3333, 0.8333, 0.1126], ["Si", 0.1667, 1.0, 0.1126], ["Si", 0.3333, 0.3333, 0.1126], ["Si", 0.5, 0.6667, 0.1126], ["Si", 0.5, 0.1667, 0.1126], ["Si", 0.6667, 0.5, 0.1126], ["Si", 0.8333, 0.8333, 0.1126], ["Si", 0.6667, 1.0, 0.1126], ["Si", 0.8333, 0.3333, 0.1126], ["Si", 0.0, 0.6667, 0.1126], ["Si", 0.0, 0.1667, 0.1126], ["C", 0.1667, 0.6667, 0.1267], ["C", 0.3333, 0.0, 0.1267], ["C", 0.1667, 0.1667, 0.1267], ["C", 0.3333, 0.5, 0.1267], ["C", 0.5, 0.8333, 0.1267], ["C", 0.5, 0.3333, 0.1267], ["C", 0.6667, 0.6667, 0.1267], ["C", 0.8333, 0.0, 0.1267], ["C", 0.6667, 0.1667, 0.1267], ["C", 0.8333, 0.5, 0.1267], ["C", 0.0, 0.8333, 0.1267], ["C", 0.0, 0.3333, 0.1267], ["Si", 0.1667, 0.6667, 0.1688], ["Si", 0.3333, 0.0, 0.1688], ["Si", 0.1667, 0.1667, 0.1688], ["Si", 0.3333, 0.5, 0.1688], ["Si", 0.5, 0.8333, 0.1688], ["Si", 0.5, 0.3333, 0.1688], ["Si", 0.6667, 0.6667, 0.1688], ["Si", 0.8333, 0.0, 0.1688], ["Si", 0.6667, 0.1667, 0.1688], ["Si", 0.8333, 0.5, 0.1688], ["Si", 0.0, 0.8333, 0.1688], ["Si", 0.0, 0.3333, 0.1688], ["C", 1.0, 0.5, 0.1828], ["C", 0.1667, 0.8333, 0.1828], ["C", 0.0, 0.0, 0.1828], ["C", 0.1667, 0.3333, 0.1828], ["C", 0.3333, 0.6667, 0.1828], ["C", 0.3333, 0.1667, 0.1828], ["C", 0.5, 0.5, 0.1828], ["C", 0.6667, 0.8333, 0.1828], ["C", 0.5, 1.0, 0.1828], ["C", 0.6667, 0.3333, 0.1828], ["C", 0.8333, 0.6667, 0.1828], ["C", 0.8333, 0.1667, 0.1828], ["Si", 1.0, 0.5, 0.2251], ["Si", 0.1667, 0.8333, 0.2251], ["Si", 0.0, 0.0, 0.2251], ["Si", 0.1667, 0.3333, 0.2251], ["Si", 0.3333, 0.6667, 0.2251], ["Si", 0.3333, 0.1667, 0.2251], ["Si", 0.5, 0.5, 0.2251], ["Si", 0.6667, 0.8333, 0.2251], ["Si", 0.5, 1.0, 0.2251], ["Si", 0.6667, 0.3333, 0.2251], ["Si", 0.8333, 0.6667, 0.2251], ["Si", 0.8333, 0.1667, 0.2251], ["C", 0.1667, 0.6667, 0.2392], ["C", 0.3333, 0.0, 0.2392], ["C", 0.1667, 0.1667, 0.2392], ["C", 0.3333, 0.5, 0.2392], ["C", 0.5, 0.8333, 0.2392], ["C", 0.5, 0.3333, 0.2392], ["C", 0.6667, 0.6667, 0.2392], ["C", 0.8333, 0.0, 0.2392], ["C", 0.6667, 0.1667, 0.2392], ["C", 0.8333, 0.5, 0.2392], ["C", 0.0, 0.8333, 0.2392], ["C", 0.0, 0.3333, 0.2392], ["H", 0.1667, 0.6667, 0.2631], ["H", 0.3333, 0.0, 0.2631], ["H", 0.1667, 0.1667, 0.2631], ["H", 0.3333, 0.5, 0.2631], ["H", 0.5, 0.8333, 0.2631], ["H", 0.5, 0.3333, 0.2631], ["H", 0.6667, 0.6667, 0.2631], ["H", 0.8333, 0.0, 0.2631], ["H", 0.6667, 0.1667, 0.2631], ["H", 0.8333, 0.5, 0.2631], ["H", 0.0, 0.8333, 0.2631], ["H", 0.0, 0.3333, 0.2631], ["O", 0.9292, 0.5124, 0.7566], ["O", 0.7973, 0.293, 0.7989], ["Sn", 0.4492, 0.9339, 0.8475], ["O", 0.5587, 0.6668, 0.8119], ["Sn", 0.0103, 0.8175, 0.9364], ["O", 0.9805, 0.7078, 0.7083], ["O", 0.239, 0.456, 0.8421], ["Sn", 0.8122, 0.5809, 0.7323], ["O", 0.8233, 0.7498, 0.7568], ["O", 0.4042, 0.152, 0.7657], ["Sn", 0.5752, 0.6588, 0.8605], ["O", 0.7776, 0.4012, 0.8567], ["O", 0.0769, 0.1718, 0.8948], ["O", 0.3194, 0.3366, 0.7903], ["Sn", 0.2046, 0.9767, 0.8707], ["O", 0.6694, 0.485, 0.7708], ["O", 0.9876, 0.1807, 0.7551], ["O", 0.5901, 0.8469, 0.7045], ["O", 0.2936, 0.9735, 0.8283], ["Sn", 0.5954, 0.0124, 0.7307], ["Sn", 0.7866, 0.9814, 0.6765], ["O", 0.1101, 0.4592, 0.7814], ["O", 0.2815, 0.8374, 0.8777], ["O", 0.172, 0.9917, 0.9149], ["Sn", 0.9169, 0.9826, 0.8456], ["O", 0.3156, 0.7029, 0.8065], ["Sn", 0.9134, 0.6248, 0.8574], ["O", 0.2155, 0.494, 0.9013], ["O", 0.7079, 0.9375, 0.759], ["Sn", 0.2611, 0.9682, 0.7425], ["O", 0.1585, 0.8246, 0.9633], ["O", 0.3133, 0.6547, 0.6509], ["O", 0.7456, 0.1222, 0.6988], ["O", 0.7324, 0.8627, 0.8683], ["Sn", 0.9332, 0.328, 0.7526], ["O", 0.4698, 0.9484, 0.7668], ["Sn", 0.5055, 0.3336, 0.9391], ["O", 0.5154, 0.1861, 0.9138], ["O", 0.4937, 0.0069, 0.6496], ["Sn", 0.2324, 0.6181, 0.8678], ["O", 0.3418, 0.1785, 0.6475], ["O", 0.9748, 0.6479, 0.9041], ["O", 0.6666, 0.8222, 0.9632], ["Sn", 0.917, 0.9712, 0.7564], ["O", 0.3402, 0.343, 0.9171], ["Sn", 0.5369, 0.8298, 0.7878], ["O", 0.1708, 0.863, 0.6505], ["Sn", 0.8498, 0.4784, 0.9323], ["O", 0.0007, 0.8485, 0.8587], ["Sn", 0.2453, 0.3077, 0.8695], ["O", 0.51, 0.2587, 0.8196], ["Sn", 0.6137, 0.2786, 0.7806], ["O", 0.5897, 0.1308, 0.8632], ["O", 0.0706, 0.5889, 0.8432], ["O", 0.4695, 0.2206, 0.7002], ["Sn", 0.4957, 0.6471, 0.7182], ["O", 0.1424, 0.1208, 0.8377], ["O", 0.4421, 0.7438, 0.8596], ["Sn", 0.2888, 0.146, 0.8031], ["O", 0.4947, 0.4932, 0.9635], ["O", 0.8169, 0.151, 0.9631], ["Sn", 0.7547, 0.6693, 0.7986], ["O", 0.6654, 0.8322, 0.6484], ["O", 0.1245, 0.0133, 0.7695], ["O", 0.4686, 0.4424, 0.8625], ["O", 0.6292, 0.9762, 0.9079], ["O", 0.895, 0.9341, 0.707], ["Sn", 0.6602, 0.1335, 0.9343], ["Sn", 0.093, 0.6376, 0.79], ["O", 0.8375, 0.1659, 0.648], ["O", 0.8489, 0.6822, 0.6506], ["O", 0.8551, 0.8951, 0.8048], ["O", 0.9746, 0.9897, 0.6503], ["O", 0.7317, 0.6207, 0.844], ["O", 0.3299, 0.1815, 0.9636], ["O", 0.5298, 0.6531, 0.9079], ["Sn", 0.6973, 0.8477, 0.9197], ["O", 0.8175, 0.3027, 0.9125], ["Sn", 0.7724, 0.2146, 0.8392], ["O", 0.1825, 0.9932, 0.7022], ["Sn", 0.5684, 0.4004, 0.6788], ["O", 0.6709, 0.3405, 0.9644], ["O", 0.6213, 0.5634, 0.7105], ["Sn", 0.3513, 0.5287, 0.9355], ["O", 0.3356, 0.6612, 0.9628], ["O", 0.3487, 0.1851, 0.872], ["O", 0.6723, 0.3278, 0.6484], ["O", 0.9951, 0.4807, 0.6503], ["Sn", 0.154, 0.161, 0.935], ["Sn", 0.9993, 0.8461, 0.6781], ["O", 0.3988, 0.9522, 0.712], ["O", 0.936, 0.6603, 0.8097], ["Sn", 0.1733, 0.4837, 0.6749], ["Sn", 0.3577, 0.0402, 0.675], ["O", 0.1586, 0.3277, 0.6493], ["O", 0.4447, 0.6435, 0.7611], ["O", 0.8767, 0.8522, 0.9133], ["O", 0.7526, 0.426, 0.7002], ["O", 0.0002, 0.3812, 0.7046], ["O", 0.8452, 0.6531, 0.9618], ["O", 0.3042, 0.5011, 0.7069], ["O", 0.6149, 0.9811, 0.8209], ["O", 0.1734, 0.7742, 0.758], ["Sn", 0.3084, 0.5066, 0.7971], ["Sn", 0.5682, 0.3132, 0.872], ["O", 0.508, 0.4974, 0.6499], ["O", 0.9939, 0.4983, 0.9627], ["O", 0.7046, 0.2251, 0.7462], ["O", 0.177, 0.3343, 0.9618], ["O", 0.0171, 0.0014, 0.9633], ["Sn", 0.8272, 0.3187, 0.6765], ["O", 0.6661, 0.4671, 0.9097], ["O", 0.5039, 0.0191, 0.9637], ["O", 0.9238, 0.1718, 0.8459]]}, "definitions": "The barrier for holes is the channel's valence edge less the insulator's, and that for electrons is the insulator's conduction edge less the channel's. By our own rule, the glass's valence edge passes over one filled level for every 20 anions, which in oxides usually puts it 0.2 to 0.7 eV under the highest, and with nitrogen can put it further. Its conduction edge passes over up to as many empty levels that are spread over fewer than ten atoms.", "run_times": ["r²SCAN and HSE06 on the channel's crystal (8 atoms): 8 s on 16 vCPUs (Intel Xeon).", "melt, quench and vibrations of the glass with PET-MAD, 6 runs (111 atoms): 838 to 2,584 s each on 4 vCPUs (AMD EPYC, Intel Xeon).", "r²SCAN relaxation of the glass in the DFT code, 6 runs (111 atoms): 96 to 337 s each on 16 vCPUs (AMD EPYC).", "levels of the glass in the DFT code, once with HSE06 and twice with dielectric-dependent PBE0, 6 runs (111 atoms): 281 to 1,157 s each on 16 vCPUs (AMD EPYC, Intel Xeon).", "melt and quench of the insulator on the channel with PET-MAD, 10 runs (282 atoms): 877 to 2,039 s each on 16 vCPUs (AMD EPYC, Intel Xeon).", "r²SCAN relaxation of the stack in the DFT code, 10 runs (378 atoms): 220 to 1,164 s each on 16 vCPUs (AMD EPYC, Intel Xeon)."]}